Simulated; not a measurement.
{"material": "amorphous Si₇₃La₁₅Ba₁₂ oxide", "family": "silicate glasses and oxynitrides", "design": {"base": "Si", "second": "La", "second_percent": 15, "third": "Ba", "third_percent": 12, "fourth": null, "fourth_percent": 0, "nitrogen": 0}, "nominal_atomic_percent": {"Ba": 4.28, "La": 5.35, "O": 64.35, "Si": 26.02}, "method": "One cell of this glass, which learned potentials quenched from the melt and DFT then relaxed. One cell's values scatter about the glass's. Springs kept the hot anions from pairing. So fast a quench leaves more disorder than a real glass has, and the composition may really crystallise or unmix. VASP then calculated the cells in r²SCAN+rVV10 at one k-point, without spin. A cell counts as relaxed if no force is over 0.15 eV/Å. A learned potential proposes how the ions follow a strain or a field, and directions in which it slides are pinned. That can leave one cell's modulus a fifth too high. The moduli are Voigt's averages, an upper bound. Neighbours are counted within 1.32 times the cation's usual distance to its three nearest anions, and their means are over the cations. The mean bond length averages each kind of bond's median. The formation energy is from the elements' crystals and molecules, whose runs had their own cutoff and k-meshes, with no correction. The electrons' responses are plain r²SCAN's. The spectrum is of independent electrons on a finer mesh, with the empty bands raised by HSE06's shift. Tauc's line is fitted where α is 30,000 to 200,000 per cm, and no gap is given where it ends well below the cells' lowest transitions. The index is at 633 nm, from ε∞ in a finite field, with that spectrum's dispersion.", "check_against_measurements": {"summary": "Against measurements on dense films and bulk glasses of oxides and oxynitrides, this method's mean error, and its root-mean-square error in a change, were: density 1% low and 5% (45 cases); Young's modulus 18% low and 21% (29 cases); index 1% high and 3% (34 cases); dielectric constant κ 3% low and 37% (76 cases); Tauc gap 13% low and 23% (31 cases, and 1 with no value). Over amorphous materials of all sorts, they were 1% high and 2% for 50 bond lengths, and 1% high and 13% for 53 coordination numbers. No formation energy or thermal conductivity was compared.", "properties": {"density": {"bar": "met", "least_change_taken_as_resolved": "12%"}, "Young's modulus": {"bar": "missed, with an error in a change of 21% (23% among films), against a bar of 11% and 64% for predicting no change", "least_change_taken_as_resolved": "26%"}, "refractive index": {"bar": "missed, with an error in a change of 4.1% among films, against a bar of 3.5% and 19% for predicting no change", "least_change_taken_as_resolved": "7%"}, "dielectric constant κ": {"bar": "missed, with an error in a change of 37% (45% among films), against a bar of 15% and 90% for predicting no change", "least_change_taken_as_resolved": "57%"}, "Tauc gap": {"bar": "missed, with an error in a change of 23%, against a bar of 9% and 39% for predicting no change", "least_change_taken_as_resolved": "26%"}, "mean bond length": {"bar": "missed, with an error in a change of 2.7% among films, against a bar of 2% and 22% for predicting no change", "least_change_taken_as_resolved": "4%"}, "mean coordination number": {"bar": "missed, with an error in a change of 13% (15% among films), against a bar of 10% and 69% for predicting no change", "least_change_taken_as_resolved": "17%"}}}, "atoms_in_the_cell": {"Ba": 4, "La": 6, "O": 65, "Si": 26}, "density_g_per_cm3": 3.634, "youngs_modulus_gpa": 73.626, "mean_coordination": 4.972, "mean_bond_length_angstrom": 2.07, "formation_energy_ev_per_atom": -3.178, "static_dielectric_constant": 9.19, "refractive_index": 1.651, "tauc_gap_ev": 6.542, "bulk_modulus_gpa": 49.475, "shear_modulus_gpa": 29.404, "electronic_dielectric_constant": 2.687, "hse06_gap_between_levels_at_gamma_ev": 5.935, "failures": [], "structure_from_the_learned_potential": {"cubic_cell_side_angstrom": 11.311, "positions_angstrom": {"Ba": [[3.11, 7.568, 5.357], [0.889, 7.538, 0.785], [9.996, 2.452, 8.304], [8.459, 1.785, 4.865]], "La": [[4.247, 4.785, 1.584], [1.778, 2.355, 0.799], [11.182, 4.012, 3.888], [4.002, 10.549, 11.013], [7.466, 8.025, 0.02], [7.764, 8.728, 6.494]], "O": [[2.194, 1.559, 4.963], [3.567, 3.512, 5.784], [6.771, 3.197, 1.372], [4.546, 10.84, 3.88], [4.367, 2.08, 3.582], [6.454, 10.083, 10.596], [0.091, 8.582, 5.19], [10.361, 9.392, 10.321], [2.449, 10.57, 8.344], [11.173, 2.969, 10.746], [10.861, 5.606, 10.655], [5.662, 9.384, 5.841], [8.807, 1.65, 1.398], [8.892, 3.635, 3.089], [2.385, 1.064, 10.188], [6.632, 0.041, 8.394], [10.739, 0.039, 0.647], [5.455, 6.815, 1.054], [3.053, 0.486, 1.774], [8.744, 8.613, 3.771], [9.359, 4.301, 5.806], [4.283, 9.214, 1.393], [9.757, 6.923, 6.261], [1.385, 1.497, 7.585], [7.654, 6.436, 2.899], [6.094, 0.66, 5.83], [3.718, 6.327, 9.58], [5.174, 6.82, 7.373], [6.654, 6.533, 5.328], [11.18, 7.387, 8.982], [9.542, 11.091, 3.033], [0.223, 4.512, 1.584], [5.65, 0.73, 1.741], [7.754, 5.859, 7.454], [11.251, 1.81, 2.516], [2.135, 8.978, 10.314], [9.047, 4.161, 0.485], [9.364, 10.293, 5.913], [8.799, 0.204, 9.997], [5.367, 5.115, 3.54], [6.286, 7.138, 9.653], [4.958, 2.013, 7.654], [7.768, 9.696, 1.575], [0.688, 10.982, 5.772], [1.382, 5.224, 8.76], [6.525, 1.406, 10.658], [11.027, 2.17, 5.699], [8.683, 8.481, 8.609], [5.731, 4.328, 6.781], [2.37, 3.683, 3.313], [0.853, 5.978, 5.256], [11.009, 9.527, 7.7], [0.02, 0.329, 9.385], [3.593, 4.019, 8.416], [4.425, 2.665, 0.498], [10.27, 6.557, 3.711], [2.597, 4.476, 10.988], [10.131, 5.104, 8.175], [4.291, 8.803, 8.977], [3.105, 6.953, 2.24], [7.193, 10.652, 4.049], [2.23, 8.02, 7.561], [9.54, 7.48, 1.37], [5.348, 7.771, 3.446], [7.683, 2.14, 7.289]], "Si": [[5.857, 2.0, 0.713], [6.247, 6.41, 3.725], [6.293, 5.808, 6.755], [11.253, 5.811, 9.105], [3.13, 2.766, 4.401], [10.666, 4.255, 0.256], [4.324, 0.669, 2.73], [10.978, 7.013, 5.138], [4.41, 3.452, 7.166], [4.503, 7.759, 1.987], [7.139, 0.053, 9.961], [10.287, 11.003, 10.456], [9.055, 7.261, 2.858], [8.392, 3.225, 1.639], [0.989, 1.245, 5.984], [2.831, 4.969, 9.485], [10.246, 8.681, 8.837], [1.612, 0.527, 8.897], [8.284, 10.018, 3.012], [2.611, 8.968, 8.753], [10.897, 9.869, 6.112], [6.366, 1.26, 7.338], [10.127, 0.852, 1.933], [4.888, 7.274, 8.964], [9.225, 5.463, 6.844], [5.784, 10.654, 4.899]]}}, "structure_relaxed_by_dft": {"cubic_cell_side_angstrom": 11.295, "positions_angstrom": {"Ba": [[3.149, 7.517, 5.339], [0.918, 7.496, 0.758], [9.975, 2.456, 8.295], [8.434, 1.787, 4.852]], "La": [[4.251, 4.772, 1.598], [1.757, 2.336, 0.807], [11.163, 4.031, 3.893], [3.999, 10.534, 10.986], [7.496, 7.985, 11.281], [7.726, 8.724, 6.575]], "O": [[2.167, 1.581, 4.938], [3.572, 3.505, 5.783], [6.742, 3.182, 1.372], [4.517, 10.806, 3.886], [4.363, 2.062, 3.579], [6.447, 10.041, 10.555], [0.082, 8.602, 5.177], [10.397, 9.388, 10.328], [2.439, 10.574, 8.297], [11.124, 2.95, 10.737], [10.826, 5.589, 10.624], [5.652, 9.343, 5.83], [8.798, 1.653, 1.394], [8.878, 3.636, 3.085], [2.384, 1.073, 10.169], [6.658, 0.023, 8.369], [10.756, 0.079, 0.643], [5.471, 6.791, 1.044], [3.024, 0.467, 1.779], [8.743, 8.6, 3.746], [9.305, 4.333, 5.769], [4.287, 9.2, 1.389], [9.74, 6.945, 6.265], [1.391, 1.537, 7.568], [7.67, 6.404, 2.906], [6.09, 0.635, 5.818], [3.675, 6.336, 9.574], [5.132, 6.793, 7.355], [6.652, 6.529, 5.335], [11.197, 7.375, 8.978], [9.535, 11.068, 3.024], [0.2, 4.508, 1.581], [5.632, 0.708, 1.738], [7.736, 5.878, 7.464], [11.238, 1.816, 2.543], [2.135, 8.993, 10.278], [9.0, 4.171, 0.476], [9.307, 10.279, 5.915], [8.793, 0.194, 9.996], [5.381, 5.09, 3.557], [6.26, 7.097, 9.624], [4.954, 1.989, 7.648], [7.782, 9.675, 1.538], [0.642, 11.007, 5.781], [1.377, 5.184, 8.743], [6.498, 1.386, 10.639], [10.99, 2.211, 5.697], [8.683, 8.437, 8.679], [5.734, 4.312, 6.787], [2.393, 3.701, 3.298], [0.861, 5.992, 5.274], [10.963, 9.516, 7.69], [0.025, 0.339, 9.35], [3.609, 4.011, 8.425], [4.391, 2.639, 0.504], [10.276, 6.558, 3.716], [2.581, 4.472, 10.992], [10.113, 5.105, 8.143], [4.284, 8.799, 8.943], [3.128, 6.934, 2.244], [7.162, 10.636, 4.003], [2.221, 8.017, 7.527], [9.551, 7.44, 1.353], [5.378, 7.758, 3.428], [7.673, 2.14, 7.275]], "Si": [[5.831, 1.983, 0.714], [6.264, 6.391, 3.73], [6.279, 5.799, 6.755], [11.24, 5.795, 9.079], [3.134, 2.77, 4.391], [10.624, 4.25, 0.253], [4.302, 0.645, 2.729], [10.968, 7.03, 5.144], [4.412, 3.435, 7.168], [4.524, 7.744, 1.975], [7.138, 0.039, 9.947], [10.296, 10.999, 10.444], [9.061, 7.243, 2.847], [8.366, 3.225, 1.638], [0.97, 1.281, 5.973], [2.821, 4.955, 9.483], [10.253, 8.663, 8.854], [1.613, 0.549, 8.868], [8.272, 9.996, 2.991], [2.603, 8.974, 8.712], [10.852, 9.873, 6.104], [6.364, 1.243, 7.319], [10.119, 0.858, 1.941], [4.857, 7.261, 8.945], [9.196, 5.48, 6.826], [5.776, 10.615, 4.883]]}}, "run_times": ["melt and quench on the learned potential PET-MAD-S 1.6 (with VASP's single points, to correct its pressure), 6 runs (98 to 101 atoms): 6,065 to 8,910 s each on 4 vCPUs (AMD EPYC).", "r²SCAN+rVV10 relaxation in VASP, 6 runs (98 to 101 atoms): 272 to 2,309 s each on 16 vCPUs (AMD EPYC, Intel Xeon).", "r²SCAN response to a field in VASP, 4 runs (98 to 101 atoms): 1,168 to 2,455 s each on 16 vCPUs (AMD EPYC, Intel Xeon).", "r²SCAN response to a field in VASP (again, by damped steps, as the Born charges had missed their sum rule), 2 runs (101 atoms): 1,863 to 2,414 s each on 16 vCPUs (AMD EPYC).", "r²SCAN+rVV10 force constants in VASP, 4 runs (98 to 101 atoms): 621 to 1,215 s each on 16 vCPUs (AMD EPYC, Intel Xeon).", "r²SCAN+rVV10 elastic constants in VASP, 6 runs (98 to 101 atoms): 965 to 2,016 s each on 16 vCPUs (AMD EPYC, Intel Xeon).", "HSE06 levels in VASP, 4 runs (98 to 101 atoms): 299 to 773 s each on 16 vCPUs (AMD EPYC, Intel Xeon).", "r²SCAN optical spectrum in VASP, 4 runs (98 to 101 atoms): 415 to 1,480 s each on 16 vCPUs (AMD EPYC, Intel Xeon)."]}